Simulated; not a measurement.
{"formula": "Au2GeSb", "space_group": "R-3m", "property": "Mössbauer parameters", "of": {"nucleus": "197Au"}, "method": {"name": "r²SCAN", "program": "dft", "known_error": "Those of linear gold(I) were 11 to 38% too small, and those of square-planar gold(III) up to 1.9 mm/s off, most of all where the measured one is near zero."}, "notes": ["Spin–orbit coupling is left out, which can move the gradients at and beside Au and Sb. In our tests it moved some heavy elements' by next to nothing, and Bi's in Bi₂Se₃ by over half.", "The line was fitted to shifts from −1.47 to +2.45 mm/s, so one outside that range may be further off."], "structure": {"cell": {"a": 3.955, "c": 18.704}, "sites": [["Au", "6c", 0, 0, 0.2588], ["Ge", "3a", 0, 0, 0], ["Sb", "3b", 0, 0, 0.5]], "relaxed_in": "r²SCAN", "starting_structure": "a calculated one from the Alexandria database"}, "values": {"sites": {"Au": {"isomer_shift_mm_per_s": null, "quadrupole_splitting_mm_per_s": 0.12, "Vzz_1e21_V_per_m2": 1.16, "asymmetry": 0, "Vzz_axis": "along c"}}}, "ground_state": {"method": "r²SCAN", "program": "dft", "energy_above_hull_meV_per_atom": 105, "magnetic_order": "none"}, "notes_on_the_results": {"notes": ["The parameters are for atoms at rest. Velocities are for the γ ray of 77.3 keV. The splitting has the sign of eQVzz, for the ground level's tabulated quadrupole moment Q of +547 mb (Stone, IAEA, INDC(NDS)-0833, 2021).", "At Au the isomer shift comes out as +4.15 mm/s.", "At Au, a coarser mesh of k-points changes the quadrupole splitting by 0.01 mm/s.", "By Löwdin's projections in the DFT code, Au's d orbitals hold 9.57 electrons, and dxy + dx²−y² − (dxz + dyz)/2 − dz² is −0.01, with z along the axis of Vzz. These counts move charge from anions to cations, so they compare only between sites with like neighbours, and to about 0.03 electron. A positive imbalance makes Vzz more positive, but uneven p orbitals, which aren't counted, often outweigh it.", "The isomer shift is against a source in Pt, from the density at the nucleus by a straight line that is fitted to the measured shifts of 12 sites. It misses those by nearly a fifth of their range, so the shift isn't given as a value."]}, "run_times": {"this_property": ["r²SCAN single point with electric field gradients (4 atoms, 12,544 k-points): 4.9 min on 4 vCPUs (Intel Xeon).", "r²SCAN single point with electric field gradients on a coarser k-mesh as a check (4 atoms, 5,324 k-points): 71 s on 4 vCPUs (Intel Xeon).", "r²SCAN single point (4 atoms, 2,916 k-points): 16 s on 4 vCPUs (AMD EPYC).", "Together these used 25 vCPU-minutes."]}}